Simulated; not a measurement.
{"formula": "C14H10F3NO", "space_group": "P-1", "property": "band gap", "method": {"name": "HSE06, without phonons or spin–orbit coupling, but for the values that name the coupling", "program": "dft", "known_error": ""}, "notes": ["Coordinates of k are in the reciprocal axes of the conventional cell."], "values": {"band_gap_eV": 3.85, "gap_type": "indirect", "valence_top_at": "zone-boundary point k = (0, 0, 0.5)", "conduction_bottom_at": "zone-boundary point k = (0.5, 0.5, 0.5)", "least_direct_gap_eV": 3.95, "least_direct_gap_at": "zone-boundary point k = (0.5, 0.5, 0.5)", "band_gap_with_spin_orbit_eV": 3.85}, "structure": {"cell": {"a": 5.397, "b": 7.358, "c": 14.038, "alpha": 75.99, "beta": 81.54, "gamma": 89.23}, "sites": [["C", "2i", 0.0573, 0.1619, 0.3362], ["C", "2i", 0.0546, 0.7674, 0.8287], ["C", "2i", 0.1117, 0.1592, 0.2369], ["C", "2i", 0.1662, 0.7617, 0.6288], ["C", "2i", 0.1836, 0.6526, 0.2446], ["C", "2i", 0.1941, 0.6569, 0.3421], ["C", "2i", 0.277, 0.6922, 0.7935], ["C", "2i", 0.335, 0.6889, 0.694], ["C", "2i", 0.3485, 0.7411, 0.0651], ["C", "2i", 0.3777, 0.7342, 0.1703], ["C", "2i", 0.4012, 0.7396, 0.3657], ["C", "2i", 0.403, 0.1832, 0.7091], ["C", "2i", 0.4252, 0.7465, 0.4693], ["C", "2i", 0.415, 0.1837, 0.8071], ["H", "2i", 0.0094, 0.7674, 0.9063], ["H", "2i", 0.0252, 0.5857, 0.2265], ["H", "2i", 0.0458, 0.7713, 0.4959], ["H", "2i", 0.0418, 0.593, 0.3993], ["H", "2i", 0.19, 0.11, 0.3868], ["H", "2i", 0.2861, 0.1006, 0.2106], ["H", "2i", 0.2436, 0.1192, 0.69], ["H", "2i", 0.2654, 0.1194, 0.8653], ["H", "2i", 0.408, 0.6342, 0.8439], ["H", "2i", 0.5071, 0.6289, 0.6676], ["O", "2i", 0.3683, 0.2525, 0.5033], ["N", "2i", 0.2033, 0.7542, 0.5285], ["F", "2i", 0.1682, 0.8632, 0.0351], ["F", "2i", 0.2763, 0.5744, 0.0532], ["F", "2i", 0.4413, 0.2037, 0.9993]], "relaxed_in": "r²SCAN+rVV10", "starting_structure": "a measured one from the Crystallography Open Database"}, "ground_state": {"method": "r²SCAN+rVV10", "program": "dft", "energy_above_hull_meV_per_atom": 246, "band_gap_eV": 3.11, "magnetic_order": "none"}, "notes_on_the_results": {"notes": ["Spin–orbit coupling doesn't change the gap in r²SCAN on this structure, and so is taken not to change HSE06's.", "The remaining notes are on the crystal's structure and ground state.", "Its volume ends 6% smaller than in the measured structure from which it began. The calculation leaves out thermal and zero-point expansion."]}, "run_times": {"this_property": ["HSE06 single point with band energies (58 atoms, 12 k-points, bands at 7 k-points): 35 s on 16 vCPUs (Intel Xeon).", "r²SCAN single point, 2 runs (58 atoms): 6 s (18 k-points) and 15 s (96 k-points) on 16 vCPUs (AMD EPYC).", "r²SCAN single point with band energies, 3 runs (58 atoms, 18 k-points): from 7 s (bands at 15 k-points) to 54 s (bands at 111 k-points) on 16 vCPUs, summing to 80 s.", "r²SCAN+SOC single point with band energies (58 atoms, 18 k-points, with a search for the band edges over many further k-points): 51 s on 16 vCPUs (Intel Xeon).", "Together these used 50 vCPU-minutes.", "Of these, the runs added for a study of the band edges with spin–orbit coupling (methods run: r²SCAN, r²SCAN+SOC) used 41 vCPU-minutes.", "A calculation may also rest on runs that weren't added for it."]}}